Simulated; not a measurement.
{"formula": "PdPtZnGa", "space_group": "F-43m", "property": "optical response and colour of a metal", "method": {"name": "r²SCAN", "program": "dft", "known_error": "In our tests on 21 metals, its reflectance near 633 nm missed the measured one by 4 percentage points in the median, but by 19 to 28 in copper, TiN and AuAl₂, and in an earlier test by 38 in VN."}, "notes": ["The spectrum is that of independent particles, without local fields or spin–orbit coupling. The free electrons' damping isn't calculated, but taken as 0.1 eV. The transitions between bands are smeared by 0.1 eV, and their lifetimes, which would smooth peaks and dips, are left out.", "A reflectance is a flat surface's at normal incidence, and the colour is that of its mirror reflection in daylight. They and ε are means over polarisations. The film is free-standing and has that mean ε, and the sunlight is AM1.5G. The sphere is far smaller than the wavelength, and a value for a range is a mean over photon energy. The dip is the lowest clear local minimum from 390 to 750 nm, and its place is only rough.", "The lowest plasmon is taken as the first energy at which ε₁ rises through zero with an ε₂ under 2, or under 5 if that zero is sharp. The strongest peak of energy loss can lie far higher. Over 8 eV ε₁ often grazes zero, so the plasmon can be many eV wide, and another zero could have counted. Its energy hasn't been tested against measurement."], "values": {"unscreened_plasma_energy_of_free_electrons_eV": 7.94, "lowest_plasmon_eV": 14.19, "interband_onset_eV": null, "reflectance_percent": {"450 nm": 34, "550 nm": 52, "633 nm": 70, "650 nm": 73}, "permittivity_at_633_nm": {"ε1": -7.6, "ε2": 5.4}, "dip_in_reflectance": {"wavelength_nm": 390, "reflectance_percent": 30}, "interband_ε2": {"0.5 eV": 44, "0.75 eV": 13, "1 eV": 5.2, "1.25 eV": 3.1, "1.5 eV": 2.9, "2 eV": 4.7, "3 eV": 6.1, "5 eV": 5.9}, "plasmonic_quality_−ε1/ε2_at_633_nm": 1.4, "colour_CIELAB": {"L*": 78, "a*": 8, "b*": 22, "C*": 23}, "sunlight_absorbed_by_an_opaque_piece_percent": 27, "daylight_through_a_10_nm_film_percent": 54, "absorption_of_a_small_sphere_in_water_um2_per_um3": {"400 to 700 nm": 34, "700 to 1350 nm": 2.4}, "mean_interband_ε2_from_800_to_2500_nm": 10}, "structure": {"cell": {"a": 6.116}, "sites": [["Pd", "4a", 0, 0, 0], ["Pt", "4b", 0.5, 0.5, 0.5], ["Zn", "4c", 0.25, 0.25, 0.25], ["Ga", "4d", 0.75, 0.75, 0.75]], "relaxed_in": "r²SCAN", "starting_structure": "a calculated one from the Alexandria database"}, "ground_state": {"method": "r²SCAN", "program": "dft", "energy_above_hull_meV_per_atom": 47, "magnetic_order": "none"}, "notes_on_the_results": {"notes": ["The mean ε₁ first rises through zero at 2.74 eV, but with an ε₂ of 6.3 that is too damped to count as a plasmon. The lowest zero that is sharp, or has little loss, is the plasmon at 14.19 eV.", "Up to 8 eV, the mean ε₂ of the transitions between bands has local peaks of 9.1 at 3.7 eV and 7.8 at 5.5 eV. It is already over 1 at 0.3 eV, the lowest energy that is looked at, so no onset is given. A clear window, in which it stays under 1 just above the plasmon, is looked for only where the plasmon lies under 5 eV.", "Between 0.5 and 5 eV, a small sphere of it in water absorbs with its most prominent peak at 2.32 eV, where its cross-section for each volume is 44 μm² per μm³ and ε is −3.0 + 5.6i. The sphere's plasmon needs ε₁ near −3.5 and a small ε₂."]}, "run_times": {"this_property": ["r²SCAN single point with independent-particle optics (4 atoms, 1,024 k-points, 61 bands, k·p interpolation between the k-points): 25 s on 4 vCPUs (AMD EPYC)."]}}